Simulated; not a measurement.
{"formula": "Ba3InSb2O9", "space_group": "P-3m1", "property": "Bader charges", "method": {"name": "r²SCAN, with Bader's analysis of the density", "program": "our DFT code", "known_error": "In our tests on over 100 crystals, our DFT code's and VASP's mean charges of an element differed by 0.01 e in the median, and by about 0.3 e at most, in perchlorates, where our DFT code's match a calculation with all the electrons."}, "notes": ["A Bader charge is not an oxidation state: in a salt it's usually smaller, and in an alloy it also counts how the atoms share the space.", "Our own script averages the atoms' charges, and gives any maximum of the density on a bond between two like atoms of a non-metal or metalloid to those atoms.", "Electrons between the atoms, as in an electride, count as an atom's unless the density has a maximum there.", "The values leave out spin–orbit coupling."], "caution": "The crystal's structure or ground state is in some doubt; see the notes after the results.", "values": {"mean_charges_e": {"Ba": 1.6, "In": 1.95, "Sb": 2.74, "O": -1.36}, "mean_basin_volumes_Å3": {"Ba": 22.3, "In": 11.3, "Sb": 10.0, "O": 13.4}}, "structure": {"cell": {"a": 5.911, "c": 7.238}, "sites": [["Ba", "1a", 0, 0, 0], ["Ba", "2d", "1/3", "2/3", 0.3352], ["In", "1b", 0, 0, 0.5], ["Sb", "2d", "1/3", "2/3", 0.8307], ["O", "3e", 0.5, 0, 0], ["O", "6i", 0.1718, 0.8282, 0.6745]], "relaxed_in": "r²SCAN", "starting_structure": "a calculated one from the Alexandria database"}, "ground_state": {"method": "r²SCAN", "program": "our DFT code", "energy_above_hull_meV_per_atom": 33, "magnetic_order": "none"}, "notes_on_the_results": {"notes": ["The remaining notes are on the crystal's structure and ground state.", "By the formula's charges, its Sb has a partly filled s shell, so in the real crystal those ions may split into two valences and open a gap. In our tests BaBiO₃, SrBiO₃ and BiO₂ were metals with one Bi site, but had gaps in lower forms with two."]}, "run_times": {"this_property": ["Our DFT code, r²SCAN single point with Bader charges (15 atoms, 525 k-points): 10 s on 16 vCPUs (AMD EPYC)."]}}